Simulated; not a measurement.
{"formula": "Mn2SiO4", "space_group": "Pnma", "property": "relaxed structure and ground state", "method": {"name": "optB86b-vdW", "program": "VASP 6.6.1", "in_general": "The crystal is relaxed with density functional theory in VASP, a plane-wave PAW code, using optB86b-vdW, a nonlocal van der Waals functional, with spin. DFT starts from a learned potential's guess (PET-MAD or PET-OMat) where that lies near the starting structure, and from the starting structure too where the guess goes far. A few collinear magnetic orders are tried wherever a moment survives, and the relaxation keeps the starting symmetry unless such an order lowers it. All this is at 0 K, for perfectly ordered crystals, without zero-point energy, spin–orbit coupling or a Hubbard U. VASP gives the energies, forces and stresses, and our own optimiser moves the atoms and the cell, with the stress corrected for the finite cutoff.", "caveats": ["This functional's exchange is a GGA's, which makes a magnetic insulator's gap far too narrow, or closes it. In our test rev-vdW-DF2 gave NiCl₂ 1.0 eV, where HSE06 gave 4.2."]}, "notes": ["This functional's exchange is a GGA's, which makes a magnetic insulator's gap far too narrow, or closes it. In our test rev-vdW-DF2 gave NiCl₂ 1.0 eV, where HSE06 gave 4.2."], "structure": {"cell": {"a": 10.502, "b": 6.252, "c": 4.908}, "sites": [["Mn", "4a", 0, 0, 0], ["Mn", "4c", 0.2171, 0.25, 0.4817], ["Si", "4c", 0.4027, 0.25, 0.9263], ["O", "4c", 0.0488, 0.25, 0.7122], ["O", "4c", 0.4058, 0.25, 0.2591], ["O", "8d", 0.1651, 0.5388, 0.2837]], "relaxed_in": "optB86b-vdW", "starting_structure": "a measured one from the Crystallography Open Database", "before_relaxation": {"space_group": "Pnma", "cell": {"a": 10.6, "b": 6.258, "c": 4.903}, "sites": [["Mn", "4a", 0, 0, 0], ["Mn", "4c", 0.2197, 0.25, 0.488], ["Si", "4c", 0.4034, 0.25, 0.9275], ["O", "4c", 0.044, 0.25, 0.711], ["O", "4c", 0.4069, 0.25, 0.2577], ["O", "8d", 0.1636, 0.5417, 0.2874]]}}, "values": {"volume_Å3_per_atom": 11.51, "density_g_per_cm3": 4.16, "formation_energy_eV_per_atom": -2.077, "band_gap_eV": 1.34, "least_direct_gap_eV": 1.4, "magnetic_order": "antiferromagnetic", "net_spin_moment_μB_per_formula_unit": 0.0, "largest_atomic_spin_moment_μB": 4.12}, "measured": ["Measured at an unlisted temperature: a = 10.600 Å, b = 6.258 Å and c = 4.903 Å (Yamazaki and Toraya, Journal of Applied Crystallography, 1999; COD 9015849). The relaxed volume is 0.9% smaller. In the measured cell, the relaxed fractional coordinates put every atom within 0.06 Å of its measured place."], "notes_on_the_results": {"notes": ["Relaxed Mn₂SiO₄: space group Pnma, 28 atoms in the primitive cell, 11.51 Å³ per atom, 4.16 g/cm³", "Neighbours: Mn1 has 6 O (2 at 2.17, 2 at 2.20 and 2 at 2.24 Å) [MnO₆ octahedron, angles 73 to 107°]. Mn2 has 6 O at 2.10 to 2.34 Å [MnO₆ octahedron, uneven bonds, angles 69 to 117°]. Si has 4 O (1 at 1.63, 2 at 1.66 and 1 at 1.68 Å) [SiO₄ tetrahedron, angles 103 to 116°]. O1 has 1 Si at 1.68 Å and 3 Mn (1 at 2.10 and 2 at 2.17 Å). O2 has 1 Si at 1.63 Å and 3 Mn (2 at 2.20 and 1 at 2.26 Å). O3 has 1 Si at 1.66 Å and 3 Mn (1 at 2.12, 1 at 2.24 and 1 at 2.34 Å). The shortest Mn–Si distance is 2.80 Å, Mn–Mn 3.13 Å and Si–Si 3.80 Å.", "Formation energy: −2.077 eV per atom, from antiferromagnetic γ-Mn (space group I4/mmm, not its usual form), Si (space group Fd-3m) and O₂ molecules.", "Magnetism: antiferromagnetic, with no net moment. Spins are parallel out to 3.36 Å, and opposed in all of the Mn1–Mn2 pairs at 3.64 Å and in all at 3.76 Å. The spins form alternating (001) layers, 2.5 Å apart. The moments within atomic spheres, whose radii are about 0.4 of each atom's shortest bond and so grow with it, are Mn1 ±4.12, Mn2 ±4.05, O1 ±0.04, O2 ±0.08 μB.", "This is the lowest state found from 35 collinear starts. On the structure relaxed from parallel spins, rougher runs with fewer k-points give the states these energies in meV per Mn, by the share of pairs that are opposed: this order (none of Mn1–Mn1 at 3.13 Å and all of Mn1–Mn2 at 3.68 Å), −66; all of Mn1–Mn1 at 3.13 Å, half of Mn1–Mn2 at 3.68 Å and all of Mn1–Mn1 at 5.83 Å, −65; all of Mn1–Mn1 at 3.13 Å, half of Mn1–Mn2 at 3.68 Å and half of Mn1–Mn1 at 5.83 Å, −64; parallel, 0. With each relaxed and with the full k-points, this state lies 70 meV per Mn below parallel spins. The list leaves out further states, from −64 up.", "By our own fit to the orders' energies, the Mn1–Mn1 pairs at 3.13 Å favour opposed spins, yet this order has them parallel. So a non-collinear order, which this search leaves out, is likely to be lower.", "Band gap (optB86b-vdW): 1.34 eV, indirect, from the zone-boundary point k = (0, 0, 0.5) to Γ. The least direct gap is 1.40 eV, at Γ. Here k is in the reciprocal axes of the conventional cell."]}, "run_times": {"this_calculation": ["The learned potential PET-OMat, first guess at the structure, which DFT may not use (28 atoms): 11 s on 4 vCPUs (Intel Xeon).", "VASP, optB86b-vdW single point, 41 runs (spin-polarised): from 2.1 min (28 atoms, 36 k-points, light settings) to 14 min (56 atoms, 16 k-points, light settings) on 32 vCPUs, summing to 3.2 h.", "The learned potential PET-OMat, finite-difference Hessian to precondition DFT's relaxation, 4 runs (28 atoms): 9 to 12 s each on 4 vCPUs, summing to 41 s.", "VASP, optB86b-vdW relaxation, 4 runs (28 atoms, spin-polarised): from 7.7 min (18 k-points, 4 steps) to 15 min (18 k-points, 3 steps) on 32 vCPUs, summing to 46 min.", "VASP, optB86b-vdW single point with band energies (28 atoms, 72 k-points, bands at 109 k-points, spin-polarised): 18 min on 32 vCPUs (Intel Xeon).", "Together these used 136 vCPU-hours."]}}